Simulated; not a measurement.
{"formula": "CuI", "space_group": "F-43m", "property": "the elastic constants, and the bulk, shear and Young's moduli", "method": {"name": "small strains, starting from the crystal as relaxed in r²SCAN+D4", "program": "our DFT code", "run_in": "r²SCAN+D4", "as_run": ["Our DFT code strained the relaxed crystal, in r²SCAN+D4."], "in_general": "The cell is strained slightly along each independent direction, its atoms are relaxed, and the elastic constants are read from the stresses, in the ground state's own method and magnetic order. The moduli are Hill's means for a dense polycrystal at 0 K. They say how a perfect crystal gives at first, and nothing of when it yields or breaks. Our DFT code, VASP or ABINIT gives the forces and stresses, and our own scripts fit the constants to them. Outside our DFT code they also relax the atoms, and they correct VASP's stress for its cutoff."}, "notes": ["Our DFT code strained the relaxed crystal, in r²SCAN+D4."], "structure": {"cell": {"a": 5.993}, "sites": [["Cu", "4a", 0, 0, 0], ["I", "4c", 0.25, 0.25, 0.25]], "relaxed_in": "r²SCAN+D4", "starting_structure": "a measured one from the Crystallography Open Database"}, "values": {"bulk_modulus_in_GPa": 46, "shear_modulus_in_GPa": 16, "Young's_modulus_in_GPa": 43}, "notes_on_the_results": {"notes": ["Elastic constants in GPa (atoms relaxed under strains of about 1%): C₁₁ = 58.2, C₁₂ = 40.1, C₄₄ = 22.9.", "A polycrystal, by Hill's mean: bulk modulus 46.1 GPa, shear modulus 15.8 GPa, Young's modulus 42.5 GPa, Poisson's ratio 0.35.", "A scan of these strained cells with the program dftd4 found no sharp step in D4."]}, "run_times": {"this_calculation": ["Our DFT code, r²SCAN+D4 relaxation in a fixed cell for the elastic constants, 3 runs (2 atoms, 7×7×7 k-mesh): from 2 s (1 step) to 12 s (3 steps) on 4 vCPUs, summing to 25 s.", "dftd4, D4 dispersion coefficients under strain (2 atoms): 2 s on 4 vCPUs (AMD EPYC).", "Together these used 1.8 vCPU-minutes."]}}